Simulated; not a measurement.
{"formula": "InGaSe3", "space_group": "P6_1", "property": "effective masses", "method": {"name": "r²SCAN+rVV10 without spin–orbit coupling or phonons, as the bare bands' conductivity masses, averaged over each edge's carriers at 300 K", "program": "The DFT code and BoltzTraP2 26.3.1", "known_error": "In our tests against HSE06 with spin–orbit coupling, r²SCAN's mean masses were 8% off for the electrons of 12 semiconductors and 13% off for the holes of nine, which were mostly too light."}, "notes": ["A carrier's mass is the harmonic mean over directions.", "The distance to the next band is the least at one k-point, among the states within 0.1 eV of the edge.", "Spin–orbit coupling on its heavy atoms can change the masses markedly.", "The remaining notes are on the crystal's structure and ground state.", "The gap in r²SCAN+rVV10 is typically 20 to 30% too narrow, by our tests."], "caution": "Some of these results are doubtful; see the notes after them.", "values": {"electron_mass_mₑ": 0.17, "electron_masses_by_direction_mₑ": {"in the ab plane": 0.17, "along c": 0.19}, "electron_density_of_states_mass_mₑ": 0.17, "effective_density_of_conduction_states_at_300_K_per_cm3": 1.7e+18, "conduction_bottom_at": "Γ", "distance_to_the_next_conduction_band_eV": 0.31, "hole_mass_mₑ": 2.2, "hole_masses_by_direction_mₑ": {"in the ab plane": 3.2, "along c": 1.3}, "hole_density_of_states_mass_mₑ": 4.4, "effective_density_of_valence_states_at_300_K_per_cm3": 2.3e+20, "valence_top_at": "Γ", "distance_to_the_next_valence_band_eV": 0.0}, "structure": {"cell": {"a": 6.997, "c": 18.781}, "sites": [["In", "6a", 0.0072, 0.3345, 0], ["Ga", "6a", 0.0134, 0.3285, 0.6382], ["Se", "6a", 0.0194, 0.7208, 0.0091], ["Se", "6a", 0.0241, 0.6469, 0.3498], ["Se", "6a", 0.0527, 0.3694, 0.1515]], "relaxed_in": "r²SCAN+rVV10", "starting_structure": "a calculated one from the Materials Project"}, "ground_state": {"method": "r²SCAN+rVV10", "program": "dft", "energy_above_hull_meV_per_atom": 0, "magnetic_order": "none"}, "notes_on_the_results": {"notes": ["A check of the slopes at some points suggests that the interpolation makes the holes about 7% too light."]}, "run_times": {"this_property": ["r²SCAN+rVV10 single point with band energies, 4 runs (30 atoms, 32 k-points): from 26 s (bands at 16 k-points) to 3.7 min (bands at 320 k-points) on 16 vCPUs, summing to 8.8 min.", "r²SCAN+rVV10 single point with band energies, 2 runs (30 atoms, 32 k-points): 6 s (bands at 103 k-points) and 9 s (bands at 320 k-points) on one H100 GPU.", "BoltzTraP2, band interpolation and Boltzmann transport (30 atoms, 14 bands, 273 irreducible k-points): 16 s on 4 vCPUs (Intel Xeon).", "Together these used 2.4 vCPU-hours and 14 s of an H100."]}}